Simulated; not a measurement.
{"formula": "C2H7N7O", "space_group": "P2_1/c", "property": "spin–orbit splittings at the band edges", "method": {"name": "r²SCAN with spin–orbit coupling", "program": "dft", "known_error": "In our tests on 11 semiconductors with no atom heavier than tellurium, r²SCAN's split-off energies were typically 5% under the measured ones (in Carrier and Wei, arXiv:cond-mat/0403409), while its gaps are usually too narrow, and its spin splittings have had only one test against measurement (Sakano et al., arXiv:1205.3005)."}, "notes": ["The bands, and so the gap, were made self-consistent with spin–orbit coupling, with no atom moved.", "The crystal has an inversion, which with time reversal keeps every level twofold, so no band's spins are split.", "Coordinates of k are in the reciprocal axes of the conventional cell.", "The remaining notes are on the crystal's structure and ground state.", "In a crystal of molecules, the gap in r²SCAN+rVV10 was typically 35 to 45% narrower than by G₀W₀ in our tests."], "structure": {"cell": {"a": 3.435, "b": 17.31, "c": 9.648, "beta": 99.29}, "sites": [["C", "4e", 0.1354, 0.1548, 0.0766], ["C", "4e", 0.3409, 0.0327, 0.6724], ["H", "4e", 0.0926, 0.0635, 0.4575], ["H", "4e", 0.0614, 0.5539, 0.3588], ["H", "4e", 0.0534, 0.6927, 0.6227], ["H", "4e", 0.1772, 0.5723, 0.5408], ["H", "4e", 0.2287, 0.2409, 0.4911], ["H", "4e", 0.4586, 0.2259, 0.2171], ["H", "4e", 0.4467, 0.1302, 0.2659], ["O", "4e", 0.2274, 0.5364, 0.1841], ["N", "4e", 0.0101, 0.584, 0.445], ["N", "4e", 0.1032, 0.2059, 0.9729], ["N", "4e", 0.2703, 0.0763, 0.5533], ["N", "4e", 0.3149, 0.1746, 0.2067], ["N", "4e", 0.4288, 0.1465, 0.5796], ["N", "4e", 0.4055, 0.6464, 0.7902], ["N", "4e", 0.4493, 0.578, 0.7288]], "relaxed_in": "r²SCAN+rVV10", "starting_structure": "a calculated one from the Materials Cloud three-dimensional crystals database, as copied in the data set Massive Atomic Diversity"}, "values": {"r²SCAN_gap_without_the_coupling_eV": 4.4, "r²SCAN_gap_with_the_coupling_eV": 4.4, "valence_top_at": "Γ", "conduction_bottom_at": "zone-boundary point k = (0.5, 0.5, 0)", "valence_spin_splitting_meV": 0, "valence_spin_splitting_coefficient_α_eV_Å": 0, "conduction_spin_splitting_meV": 0, "conduction_spin_splitting_coefficient_α_eV_Å": 0}, "ground_state": {"method": "r²SCAN+rVV10", "program": "dft", "energy_above_hull_meV_per_atom": 112, "magnetic_order": "none"}, "notes_on_the_results": {"notes": ["Without the coupling, neither edge is a threefold level that lies clear of the other bands, so no split-off energy is given."]}, "run_times": {"this_property": ["r²SCAN single point, 2 runs (68 atoms): 10 s (20 k-points) and 23 s (80 k-points) on 16 vCPUs (Intel Xeon).", "r²SCAN single point with band energies, 2 runs (68 atoms, 20 k-points): 14 s (bands at 17 k-points) and 33 s (bands at 40 k-points) on 16 vCPUs (Intel Xeon).", "r²SCAN+SOC single point with band energies (68 atoms, 20 k-points, with a search for the band edges over many further k-points): 35 s on 16 vCPUs (Intel Xeon).", "Together these used 31 vCPU-minutes."]}}